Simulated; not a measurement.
{"formula": "KMnThS3", "space_group": "Cmcm", "property": "relaxed structure and formation energy", "method": {"name": "r²SCAN+rVV10", "program": "our DFT code"}, "notes": ["A learned potential took the relaxation's first steps, and DFT finished it. No distortion of lower symmetry was looked for, except any that an order of spins or orbitals brings, so the crystal may be unstable against one.", "The values with spin–orbit coupling rest on a further run, with no atom moved and the spins started along c. All the others leave it out. In our tests on ThN and ThTe, the coupling raised the formation energy by 0.01 eV per atom in our DFT code, but by 0.06 and 0.03 in VASP.", "The hull is built from a list of measured and predicted phases of these elements, in the same method. Most of those were relaxed by a learned potential and then loosely by DFT, which in a few left the potential's cell as it was.", "In our tests the cohesive energies of 22 transition metals missed by 0.4 eV per atom on average, and a compound carries its elements' errors in proportion.", "In our tests the cohesive energies of Th to Cm missed by up to 1 eV per atom.", "The states at the Fermi level are averaged over about 0.1 eV.", "A label such as S1 counts that element's sites, in the structure's order.", "Our list of phases has no other structure of this formula, so none was compared.", "Thorium has no stable isotope, so this crystal is radioactive.", "Without a U, r²SCAN+rVV10 can turn an insulating sulfide or selenide with moments into a metal, as r²SCAN did GaV₄S₈ in our tests, though most such metals had no gap in HSE06 either.", "r²SCAN+rVV10 can give a metal moments that are too large, or that the real one lacks, and can choose the wrong order."], "caution": "Some of these results are doubtful; see the notes after them.", "values": {"formation_energy_eV_per_atom": -1.68, "energy_above_hull_meV_per_atom": 82, "cohesive_energy_eV_per_atom": 5.01, "band_gap_eV": 0.0, "states_at_fermi_level_per_eV_per_atom": 0.2, "unenhanced_sommerfeld_coefficient_mJ_per_K2_per_mol_of_atoms": 0.48, "density_g_per_cm3": 4.64, "volume_Å3_per_atom": 25.19, "magnetic_order": "ferromagnetic", "kind_of_order_is_decided_in_this_method": false, "net_moment_μB_per_formula_unit": 4.0, "formation_energy_with_spin_orbit_eV_per_atom": -1.678, "band_gap_with_spin_orbit_eV": 0.0, "states_at_fermi_level_with_spin_orbit_per_eV_per_atom": 0.21, "dimensions_of_bonding": 3, "is_polar": false, "nearest_neighbours_Å": {"Mn–S": 2.37, "Th–S": 2.81, "K–S": 3.21}, "neighbours": {"K": "8 S (2 at 3.21, 4 at 3.35 and 2 at 3.72 Å) and 3 Mn (2 at 3.73 and 1 at 3.74 Å) [1 more S at 4.40 Å]", "Mn": "4 S (2 at 2.37 and 2 at 2.43 Å) and 4 Th at 3.41 Å [MnS₄ tetrahedron, angles 107 to 116°]", "Th": "6 S at 2.81 Å and 4 Mn at 3.41 Å [ThS₆ octahedron, angles 86 to 94°]", "S1": "2 Mn at 2.43 Å (116° apart), 2 Th at 2.81 Å and 2 K at 3.21 Å", "S2": "1 Mn at 2.37 Å, 2 Th at 2.81 Å and 3 K (2 at 3.35 and 1 at 3.72 Å)"}, "lowest_mixture_of_other_formulas": [{"formula": "ThS2", "space_group": "Pnma", "share_of_atoms": 0.333, "formation_energy_eV_per_atom": -2.329, "structure_is_from": "the Materials Project"}, {"formula": "K2ThS3", "space_group": "C2/m", "share_of_atoms": 0.333, "formation_energy_eV_per_atom": -1.986, "structure_is_from": "Alexandria"}, {"formula": "K2Mn3S4", "space_group": "P2/c", "share_of_atoms": 0.25, "formation_energy_eV_per_atom": -1.298, "structure_is_from": "the Materials Project"}, {"formula": "Mn", "share_of_atoms": 0.083}], "energy_above_that_mixture_meV_per_atom": 82}, "structure": {"cell": {"a": 4.12, "b": 13.706, "c": 10.705}, "sites": [["K", "4c", 0, 0.2595, 0.25], ["Mn", "4c", 0, 0.5324, 0.25], ["Th", "4a", 0, 0, 0], ["S", "4c", 0, 0.9386, 0.25], ["S", "8f", 0, 0.3702, 0.5672]], "relaxed_in": "r²SCAN+rVV10", "before_relaxation": {"source": "a calculated one from the Alexandria database", "space_group": "Cmcm", "cell": {"a": 4.128, "b": 14.217, "c": 10.708}, "sites": [["K", "4c", 0, 0.2575, 0.25], ["Mn", "4c", 0, 0.5285, 0.25], ["Th", "4a", 0, 0, 0], ["S", "4c", 0, 0.9384, 0.25], ["S", "8f", 0, 0.3759, 0.5693]]}}, "notes_on_the_results": {"notes": ["Another state ties with parallel spins, which are shown by convention.", "Through its 4 S, Mn shares edges with 4 Th, and corners with 2 Mn (Mn–S–Mn 116°). Through its 6 S, Th shares edges with 4 Mn and 2 Th, and corners with 2 Th (Th–S–Th 145°). That count leaves out K.", "The formation energy is relative to bcc K, antiferromagnetic δ-Mn (lower in r²SCAN+rVV10 than its usual form), fcc Th and orthorhombic S₈.", "The magnetic order is undecided, since the lowest states are too close to rank with confidence.", "It has no gap, as the valence and conduction bands overlap, by at least 0.35 eV.", "With spin–orbit coupling it has no gap, as the valence and conduction bands, of both spins together, overlap by at least 0.35 eV. Without it there is none, as they overlap by at least 0.35 eV. The two overlaps come from different k-points, so a change in them needn't all be the coupling's."], "on_the_method": {"known_error": "On compounds with a large volume per atom in our tests, it missed measured formation enthalpies by 0.06 eV per atom and volumes by 1.7% on average. Its competing phases and elements may have used any of our builds. Put on one zero, their energies agreed within 0.13 meV per atom in nine of ten, but about one magnetic run in fifty ended in another state."}}, "run_times": {"relaxation_and_ground_state": ["The learned potential PET-OMat, first guess at the structure, which DFT may not use (12 atoms): 12 s on 4 vCPUs (AMD EPYC).", "Our DFT code, r²SCAN+rVV10 single point (12 atoms, 48 k-points, spin-polarised): 28 s on 4 vCPUs (Intel Xeon).", "Our DFT code, r²SCAN+rVV10 single point, 16 runs (spin-polarised): from 8 s (12 atoms, 120 k-points, light settings) to 3.1 min (48 atoms, 40 k-points, light settings) on 16 vCPUs, summing to 11 min.", "Our DFT code, r²SCAN+rVV10 relaxation (12 atoms, 144 k-points, spin-polarised, 6 steps): 12 s on 16 vCPUs (AMD EPYC).", "Our DFT code, r²SCAN+rVV10 single point with band energies, 4 runs (12 atoms, 288 k-points, spin-polarised): from 12 s (bands at 22 k-points) to 41 s (bands at 25 k-points) on 16 vCPUs, summing to 90 s.", "Our DFT code, r²SCAN+rVV10 single point with density of states (12 atoms, 96 k-points, 768-point k-mesh for the density of states, spin-polarised): 29 s on 16 vCPUs (Intel Xeon).", "Our DFT code, r²SCAN+rVV10+SOC single point with density of states (12 atoms, 96 k-points, 768-point k-mesh for the density of states): 2.3 min on 16 vCPUs (Intel Xeon).", "Our DFT code, r²SCAN+rVV10+SOC single point with band energies (12 atoms, 96 k-points, bands at 18 k-points): 33 s on 16 vCPUs (Intel Xeon).", "Together these used 4.3 vCPU-hours."]}}